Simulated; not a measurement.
{"formula": "Rb3CrF6", "space_group": "Fm-3m", "property": "band gap", "method": {"name": "HSE06, without phonons or spin–orbit coupling", "program": "dft", "known_error": "In our tests on 44 magnetic insulators of 3d metals, HSE06 missed the measured gap, mostly an edge of absorption, by 0.7 eV on average, and was usually too wide."}, "notes": ["Excitations within a partly filled d shell can absorb light far below this gap.", "The remaining notes are on the crystal's structure and ground state.", "r²SCAN+U can choose the wrong magnetic order, or give one to a crystal that really has none."], "caution": "The crystal's structure or ground state is in some doubt; see the notes after the results.", "structure": {"cell": {"a": 9.035}, "sites": [["Rb", "4a", 0, 0, 0], ["Rb", "8c", 0.25, 0.25, 0.25], ["Cr", "4b", 0.5, 0.5, 0.5], ["F", "24e", 0.2884, 0, 0]], "relaxed_in": "r²SCAN+U (U = 1 eV on Cr)", "starting_structure": "a calculated one from the Materials Cloud three-dimensional crystals database, as copied in the data set Massive Atomic Diversity"}, "values": {"band_gap_eV": 6.04, "gap_type": "direct", "valence_top_at": "X", "conduction_bottom_at": "X", "least_direct_gap_eV": 6.04, "sizes_of_the_largest_moments_within_atomic_spheres_μB": {"Cr": 2.43}}, "ground_state": {"method": "r²SCAN+U", "program": "dft", "energy_above_hull_meV_per_atom": 13, "band_gap_eV": 4.3, "magnetic_order": "ferromagnetic", "kind_of_order_is_decided_in_this_method": false}, "notes_on_the_results": {"notes": ["Both edges belong to the majority spin.", "The remaining notes are on the crystal's structure and ground state.", "The crystal lies 13 meV per atom above another structure of this formula, one built by analogy with a form of Na₃CrF₆, in space group P2_1/c.", "The magnetic order is undecided, since the lowest states are too close to rank with confidence."]}, "run_times": {"this_property": ["HSE06 single point with band energies (10 atoms, 3×3×3 k-mesh, bands at 3 k-points, spin-polarised): 17 s on 16 vCPUs (AMD EPYC)."]}}